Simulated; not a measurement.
{"title": "On bare wurtzite ZnO(10-10), TiF₄ converts the oxide: one Zn atom leaves with F ligands, and the rest of the reagent stays", "sort": "conversion", "process": "A model of a step in thermal atomic layer etching. Materials and reagents are varied systematically, so this pair needn't be a known or workable etch.", "surface": "bare wurtzite ZnO(10-10). The reacting atom is one of the top Zn atoms, chosen for its low coordination. It starts with 3 O as neighbours.", "notation": "Each energy is that of its equation's right side less the left, so it's negative where energy is released. What isn't in square brackets is a gas.", "series": [{"series": "On oxides, TiF₄ converts the oxide: a metal atom leaves with F ligands, and the rest of the reagent stays", "what_changes": "the surface", "here": "bare wurtzite ZnO(10-10)"}, {"series": "On bare wurtzite ZnO(10-10), a reagent converts the oxide: one Zn atom leaves with F ligands, and the rest of the reagent stays", "what_changes": "the reagent", "here": "TiF₄"}], "method": {"slab": "The slab was cut from the bulk crystal, with 4 bilayers, of which the lowest 2 are held. Its back is bare and relaxed. For this record DFT relaxed all but the 64 held atoms of the slab's 128 (Zn₆₄O₆₄), in a periodic cell of 12.23 by 12.23 Å at 116° (1.34 nm²) that is 30 Å high.", "dft": "Plane-wave PAW DFT in our DFT code, with a cutoff of 570 eV (around which the plane waves fade out), the Γ point alone, Gaussian smearing of 0.02 eV and a dipole correction. Each gas is one molecule in a box, at the same cutoff. Structures were converged on r²SCAN+rVV10's own forces, to 0.03 eV/Å unless a doubt says otherwise, by our optimiser, in which a learned potential only chooses the next point. Each energy is then a single point with a search for lower electronic states, magnetic ones included. The values in HSE06-D3(BJ), rev-vdW-DF2, RPBE and ωB97M-V are such single points on r²SCAN+rVV10's structures, and not those methods' own minima or saddles. RPBE has no dispersion term, so can put a state that dispersion binds, as it does a large adsorbed molecule, far too high.", "search": "Each changed surface was searched with the potential PET-MAD-S 1.6, learned from r²SCAN without spin, with D3(BJ) added, in 432 relaxations from random starts, short hot dynamics, ligands placed anew and hops of anions. Only forms in which every ligand is whole and bonded to some metal atom or the new centre, and no other metal atom has moved by over 1.6 Å, were counted. Those counts include a deeper search, from new starts and with more moves of anions, for the surface with 1 Ti in place of its Zn atom, and 2 F adsorbed. Molecules' shapes and spins were searched with the learned potential OrbMol-v2. DFT relaxed the lowest one or few of each, and its own lowest is given. A lower form may exist."}, "known_errors": ["This sort of step hasn't been checked against measurements on surfaces.", "A search with twice the effort and another seed led DFT to a form of one of the changed surfaces over 0.1 eV lower in 11 of 46 repeated cases (by up to 1.33 eV). Those repeats were made without any deeper search. On halides, slabs with 1.5 to 2.1 times the atoms changed 12 cases' energies by 0.076 eV on average (2.1% of their mean size), and by at most 0.22. VASP, on the same structures and where it found the same total moments, changed 26 cases' energies by 0.035 eV on average (1.3% of their mean size), and by at most 0.18. A finer k-mesh changed 24 cases' energies by 0.007 eV on average (0.2% of their mean size), and by at most 0.08.", "With two or more ligands on the atom, one search alone can miss a far lower form. ", "Molecules and crystals passed our check of the changes between like cases, against measured or tabulated enthalpies, which include the vibrations that these energies lack. r²SCAN+rVV10's mean errors, with their shares of the enthalpies' mean size, were 0.17 eV (5%) for 19 sublimations of halides, 0.10 eV (9%) for 13 gaseous dimers and adducts, 0.31 eV (33%) for 9 gas reactions that each exchange two to four F for Cl (half of it from InF₃ alone) and 0.33 eV (35%) for 4 reactions that form gaseous acetylacetonates. In the first two groups its values mostly lie above the enthalpies. On r²SCAN+rVV10's structures the four shares were 4, 8, 50 and 52% in HSE06-D3(BJ); 11, 10, 39 and 46% in rev-vdW-DF2; 43, 42, 41 and 53% in RPBE; 4, 5, 35 and 24% in ωB97M-V.", "Energies are electronic ones, extrapolated to no smearing, with no zero-point, thermal or entropy terms and no spin–orbit coupling. They hold for this slab and coverage, and the slab's size wasn't varied for this case.", "These are differences between minima. No barrier was calculated, nor any decomposition of the ligands, and each gas is the one written molecule, though some would condense or form larger ones.", "A conversion counts from the free reagent and the bare surface, so it includes the binding of all that stays. The merely adsorbed reagent may lie far lower, so a negative value doesn't show that the oxide is etched."], "values": [{"quantity": "energy of the conversion", "definition": "[the starting surface] + TiF₄ → [the surface with 1 Ti in place of its Zn atom, and 2 F adsorbed] + ZnF₂", "eV": {"r²SCAN+rVV10": 0.06, "HSE06-D3(BJ)": -0.07, "rev-vdW-DF2": 0.08, "RPBE": 0.26, "ωB97M-V": -0.13}, "agreement": "The 4 methods with dispersion disagree on the sign, and span 0.21 eV. RPBE, without dispersion, has the same sign as r²SCAN+rVV10."}], "states": {"about": "All of these are r²SCAN+rVV10's, unless a key names another method. An atom's number is its place in the cell, and a bonded neighbour is any atom within about 1.3 times the sum of the covalent radii. A slab's gap and edges are those of the whole thin slab at its k-points, surface states and underside included, so they aren't the material's own. Where a molecule has no bound empty level, its LUMO is a state of its box. The dipole is the whole cell's, and is positive where its positive end is on top. Numbers differ from state to state. Positions are those of the reacting atom, its ligands and their bonded neighbours, or of the atoms around a vacancy, with the vacuum along +z.", "each": [{"state": "the starting surface", "formula": "Zn₆₄O₆₄", "bonded_neighbours_Å": {"Zn115": "O123 1.84, O107 1.91, O110 1.91"}, "bonds_that_tie_it_to_the_surface_Å": {"Zn115": [1.84, 1.91, 1.91]}, "bader_charges_e": {"Zn115": 1.25}, "gap_eV": {"r²SCAN+rVV10": 1.26, "HSE06-D3(BJ)": 2.55}, "band_edges_from_the_vacuum_eV": {"r²SCAN+rVV10": {"highest_filled": -5.91, "lowest_empty": -4.65}, "HSE06-D3(BJ)": {"highest_filled": -6.72, "lowest_empty": -4.17}}, "dipole_e_Å": -0.02, "positions_Å": "O107 -3.77 9.94 14.35; O110 -5.47 7.20 14.35; Zn115 -3.92 8.13 14.97; O123 -2.39 7.18 15.32"}, {"state": "TiF₄", "formula": "TiF₄", "bonded_neighbours_Å": {"Ti1": "F4 1.75, F5 1.75, F3 1.75, F2 1.75"}, "bader_charges_e": {"Ti1": 2.42, "F5": -0.61}}, {"state": "the surface with 1 Ti in place of its Zn atom, and 2 F adsorbed", "formula": "TiZn₆₃O₆₄F₂", "other_starts_relaxed_by_dft_lie_higher_by_eV": [0.0, 0.0], "bonded_neighbours_Å": {"Ti128": "O122 1.76, O110 1.97, O107 1.97, F129 1.88, F130 1.88"}, "bonds_that_tie_it_to_the_surface_Å": {"Ti128": [1.76, 1.97, 1.97]}, "ligands'_bonds_to_metal_atoms_Å": ["F: F129–Zn115 2.29, F129–Ti128 1.88", "F: F130–Zn117 2.27, F130–Ti128 1.88"], "bader_charges_e": {"Ti128": 2.35, "F129": -0.71, "F130": -0.71, "sum over the ligands": -1.42}, "gap_eV": {"r²SCAN+rVV10": 1.31, "HSE06-D3(BJ)": 2.6}, "band_edges_from_the_vacuum_eV": {"r²SCAN+rVV10": {"highest_filled": -6.3, "lowest_empty": -5.0}, "HSE06-D3(BJ)": {"highest_filled": -7.15, "lowest_empty": -4.54}}, "dipole_e_Å": -0.3, "positions_Å": "O107 -3.86 9.77 14.30; O110 -5.37 7.35 14.29; Zn115 -2.41 10.79 15.21; Zn117 -5.64 5.59 15.21; O122 -2.60 7.31 15.11; Ti128 -4.06 8.21 15.50; F129 -3.51 9.50 16.74; F130 -4.97 7.14 16.74"}, {"state": "ZnF₂", "formula": "ZnF₂", "bonded_neighbours_Å": {"Zn1": "F3 1.71, F2 1.71"}, "bader_charges_e": {"Zn1": 1.36, "F2": -0.68, "F3": -0.68}, "homo_lumo_gap_eV": {"r²SCAN+rVV10": 6.46, "HSE06-D3(BJ)": 7.92}, "positions_Å": "Zn1 8.00 8.00 8.00; F2 8.52 7.80 6.38; F3 7.49 8.20 9.62"}]}, "run_times": ["r²SCAN+rVV10 relaxation in our DFT code, with the learned potential PET-MAD choosing the steps, 4 runs (128 to 130 atoms): 30 to 169 s each on 16 vCPUs (AMD EPYC, Intel Xeon, Intel Xeon Platinum 8259CL).", "r²SCAN+rVV10 single point in our DFT code, with a search for lower electronic states, 4 runs (128 to 130 atoms): 71 to 219 s each on 16 vCPUs (AMD EPYC, Intel Xeon).", "search for low forms with the learned potential PET-MAD and D3(BJ), 3 runs (129 to 130 atoms): 966 to 2,336 s each on 16 vCPUs (AMD EPYC, Intel Xeon).", "search for low forms with the learned potential PET-MAD and D3(BJ), 2 runs (128 to 129 atoms): 1,570 to 2,413 s each on 32 vCPUs (AMD EPYC).", "rev-vdW-DF2 single point in our DFT code, with a search for lower electronic states, 2 runs (128 to 130 atoms): 40 to 163 s each on 16 vCPUs (AMD EPYC, AMD EPYC 9755).", "RPBE single point in our DFT code, with a search for lower electronic states, 2 runs (128 to 130 atoms): 31 to 80 s each on 16 vCPUs (AMD EPYC, Intel Xeon).", "HSE06-D3(BJ) single point in our DFT code, with a search for lower electronic states (128 atoms): 13 s on one H200.", "ωB97M-V single point in our DFT code, with a search for lower electronic states (128 atoms): 30 s on one H100.", "search for a molecule's low forms with the learned potential OrbMol-v2, 2 runs (3 to 5 atoms): 10 to 13 s each on 8 vCPUs (AMD EPYC, Intel Xeon).", "r²SCAN+rVV10 relaxation of a molecule in our DFT code, with the learned potential OrbMol-v2 choosing the steps, 2 runs (3 to 5 atoms): 16 to 35 s each on 16 vCPUs (AMD EPYC).", "r²SCAN+rVV10 single point of a molecule in our DFT code, with a search for lower electronic states, 2 runs (3 to 5 atoms): 30 to 60 s each on 8 vCPUs (AMD EPYC).", "rev-vdW-DF2 single point of a molecule in our DFT code, with a search for lower electronic states, 2 runs (3 to 5 atoms): 16 to 32 s each on 8 vCPUs (AMD EPYC).", "RPBE single point of a molecule in our DFT code, with a search for lower electronic states, 2 runs (3 to 5 atoms): 10 to 19 s each on 8 vCPUs (AMD EPYC).", "HSE06-D3(BJ) single point of a molecule in our DFT code, with a search for lower electronic states (5 atoms): 11 s on one H200.", "ωB97M-V single point of a molecule in our DFT code, with a search for lower electronic states (5 atoms): 10 s on one H200.", "HSE06-D3(BJ) single point in our DFT code, with a search for lower electronic states (130 atoms): 286 s on 16 vCPUs (AMD EPYC).", "ωB97M-V single point in our DFT code, with a search for lower electronic states (130 atoms): 1,227 s on 16 vCPUs (AMD EPYC).", "HSE06-D3(BJ) single point of a molecule in our DFT code, with a search for lower electronic states (3 atoms): 22 s on 8 vCPUs (AMD EPYC).", "ωB97M-V single point of a molecule in our DFT code, with a search for lower electronic states (3 atoms): 60 s on 8 vCPUs (AMD EPYC)."]}